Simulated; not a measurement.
{"formula": "RbBO2", "space_group": "R-3c", "property": "orbital make-up of the electronic states", "method": {"name": "r²SCAN, with Löwdin's projections of the states", "program": "our DFT code", "known_error": "In our tests on 61 crystals, our DFT code and VASP agreed within 0.05 eV on a centre and 1 point on a share nine times in ten, but another choice of orbitals often changes a share by 10 to 60% of itself, and typically moves a centre by 0.1 eV, or by 0.3 for an early metal's d and 0.7 for a metal's p."}, "notes": ["Our DFT code projects the states on free atoms' orbitals, made orthogonal by Löwdin's method, and our own script averages over energy, so counts and shares are approximate.", "A shell's centre is the mean energy of the middle 80% of its filled states, over all its element's atoms, and its marks are the means around their 10% and 90% points. Its count includes its share of the bonds, so a formally empty shell has one too.", "What a shell has below the lowest energy that is counted, as in the 2s bands of N, O and F, is left out, so its count can be short.", "Energies are from the valence-band top, and states are counted down to −12 eV, or −17 for Rb 4p. A shell may have gaps between its marks, so its centre is a mean and needn't be a level. Weight in a distant band can pull a mark far out, and the centre too.", "The shares of the highest filled and the lowest empty state are means over any states that are degenerate with them. Those within 0.3 eV can differ, since a flatter band nearby can outweigh that state.", "These states are calculated without spin–orbit coupling, which would split Rb 4p.", "The remaining notes are on the crystal's structure and ground state.", "The gap in r²SCAN is typically 20 to 30% too narrow, by our tests."], "caution": "Some of these results are doubtful; see the notes after them.", "values": {"filled_shells": {"Rb 4p": {"electrons_per_atom": 6.0, "centre_eV": -9.03, "lower_mark_eV": -9.4, "upper_mark_eV": -8.6}, "B 2p": {"electrons_per_atom": 1.1, "centre_eV": -4.69, "lower_mark_eV": -7.8, "upper_mark_eV": -1.7}, "O 2p": {"electrons_per_atom": 5.0, "centre_eV": -2.68, "lower_mark_eV": -7.1, "upper_mark_eV": -0.5}}, "shares_within_0.3_eV_of_the_valence_band_top_percent": {"O 2p": 96, "the rest": 3}, "shares_within_0.3_eV_of_the_conduction_band_bottom_percent": {"B 2p": 3, "O 2p": 2, "the rest": 95}, "shares_of_the_highest_filled_state_percent": {"O 2p": 98, "the rest": 2}, "shares_of_the_lowest_empty_state_percent": {"B 2p": 3, "the rest": 97}}, "structure": {"cell": {"a": 13.178, "c": 7.719}, "sites": [["Rb", "18e", 0.4388, 0, 0.25], ["B", "18e", 0.1097, 0, 0.25], ["O", "18e", 0.2096, 0, 0.25], ["O", "18e", 0.8952, 0, 0.25]], "relaxed_in": "r²SCAN", "starting_structure": "a measured one from the Crystallography Open Database"}, "ground_state": {"method": "r²SCAN", "program": "our DFT code", "energy_above_hull_meV_per_atom": 0, "magnetic_order": "none"}, "notes_on_the_results": {"notes": ["The highest energy at which Rb 4p holds most of the states is −8.64 eV, and the next band begins 0.80 eV above that.", "The rest of the states lies in shells that aren't named, such as most elements' outer s, or in no orbital, as between the atoms. At the conduction-band bottom it is so large that the named shells are a poor description. Most metals' empty p shells aren't projected on, so their neighbours' counts and shares take in part of that weight."]}, "run_times": {"this_property": ["Our DFT code, r²SCAN single point with density of states (24 atoms, 4×4×4 k-mesh, 9×9×9 k-mesh for the density of states): 26 s on 16 vCPUs (AMD EPYC)."]}}